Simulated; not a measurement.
{"formula": "BaBr2", "space_group": "Pnma", "property": "relaxed structure and formation energy", "method": {"name": "r²SCAN+rVV10", "program": "dft", "known_error": "On compounds with a large volume per atom in our tests, it missed measured formation enthalpies by 0.06 eV per atom and volumes by 1.7% on average. Its competing phases and elements may have used one too. Put on one zero, their energies agreed within 0.13 meV per atom in nine of ten, but about one magnetic run in fifty ended in another state."}, "notes": ["A learned potential took the relaxation's first steps, and DFT finished it. No distortion of lower symmetry was looked for, except any that an order of spins or orbitals brings, so the crystal may be unstable against one.", "The hull is built from a list of measured and predicted phases of these elements, in the same method. Most of those were relaxed by a learned potential and then loosely by DFT, which in a few left the potential's cell as it was.", "A label such as Br1 counts that element's sites, in the structure's order.", "The formation energy is relative to bcc Ba and solid Br₂.", "The gap of a halide in r²SCAN+rVV10 is typically 25 to 35% too narrow, by our tests."], "caution": "Some of these results are doubtful; see the notes after them.", "values": {"formation_energy_eV_per_atom": -2.557, "energy_above_hull_meV_per_atom": 0, "cohesive_energy_eV_per_atom": 4.29, "band_gap_eV": 4.66, "gap_is_direct": true, "least_direct_gap_eV": 4.66, "density_g_per_cm3": 4.9, "volume_Å3_per_atom": 33.57, "magnetic_order": "none", "dimensions_of_bonding": 3, "is_polar": false, "nearest_neighbours_Å": {"Ba–Br": 3.21}, "neighbours": {"Ba": "9 Br at 3.21 to 3.71 Å", "Br1": "5 Ba (3 at 3.40 and 2 at 3.71 Å)", "Br2": "4 Ba (1 at 3.21, 2 at 3.22 and 1 at 3.29 Å)"}, "lowest_mixture_of_other_formulas": [{"formula": "BaBr3", "space_group": "P2_1/m", "share_of_atoms": 0.833, "formation_energy_eV_per_atom": -1.879, "structure_is_from": "Alexandria"}, {"formula": "Ba3Br", "space_group": "R-3m", "share_of_atoms": 0.167, "formation_energy_eV_per_atom": -0.94, "structure_is_from": "Alexandria"}], "energy_above_that_mixture_meV_per_atom": -834}, "measured": ["Measured at an unlisted temperature: a = 8.276 Å, b = 4.956 Å and c = 9.919 Å (Brackett et al., Journal of Physical Chemistry 67, 2132, 1963; COD 1527183). The relaxed volume is 1.0% smaller. In the measured cell, the relaxed fractional coordinates put every atom within 0.11 Å of its measured place.", "The measured enthalpy of formation is −2.618 eV per atom, at 298 K, taken here to be of the form with space group Pnma (assessed in the NIST-JANAF Thermochemical Tables). Measured enthalpies take bromine as liquid, and the calculation as solid.", "The measured melting point is 1130 K (quoted by Moretti et al., Materials Advances, 2020).", "A measured enthalpy of formation is usually for about 298 K, and from the elements in their standard states. It includes zero-point motion and the heat that the compound and its elements take up from 0 K, which a calculated formation energy leaves out.", "Measured: cohesive energy 4.04 eV per atom (heats of formation).", "Measured: cohesive energy 275.8 kcal/mol.", "Measured: density 4781 kg/m³ (297 K).", "Measured: density 4.781 g/cm³ (C23).", "Measured: density 4.781 g/cm³ (orthorhombic, 298 K).", "Measured: formation enthalpy -757.2 kJ/mol (quoted from a thermochemical compilation).", "Measured: formation enthalpy -180.4 kcal/mol (298 K).", "Measured: formation enthalpy -180.4 kcal/mol, or -2.608 eV/atom (298 K).", "Measured: volume 33.90 Å³/atom (diffraction)."], "structure": {"cell": {"a": 8.229, "b": 4.934, "c": 9.921}, "sites": [["Ba", "4c", 0.2481, 0.25, 0.1198], ["Br", "4c", 0.0295, 0.25, 0.8294], ["Br", "4c", 0.1436, 0.25, 0.4313]], "relaxed_in": "r²SCAN+rVV10", "before_relaxation": {"source": "a measured one from the Crystallography Open Database", "space_group": "Pnma", "cell": {"a": 8.276, "b": 4.956, "c": 9.919}, "sites": [["Ba", "4c", 0.2447, 0.25, 0.1149], ["Br", "4c", 0.0284, 0.25, 0.8401], ["Br", "4c", 0.1422, 0.25, 0.4272]]}}, "notes_on_the_results": {"notes": ["Through its 9 Br, Ba shares faces with 4 Ba, edges with 8 Ba, and corners with 4 Ba.", "Another structure of this formula, one built by analogy with a form of BaCl₂, in space group P-62m, lies 2 meV per atom above the crystal, which counts as a tie, and has nearly the same volume.", "The relaxed crystal is itself among the listed phases, one from the Materials Project, and the Materials Project or the COD lists a sample in its space group.", "No moments survive from a start with parallel spins.", "The band gap is direct, at Γ."]}, "run_times": {"relaxation_and_ground_state": ["r²SCAN+rVV10 single point, 2 runs (12 atoms): 9 s (24 k-points, spin-polarised) and 9 s (108 k-points) on 4 vCPUs (AMD EPYC).", "r²SCAN+rVV10 relaxation (12 atoms, 24 k-points, 4 steps): 9 s on 4 vCPUs (AMD EPYC).", "r²SCAN+rVV10 single point with band energies (12 atoms, 24 k-points, bands at 54 k-points): 7 s on 16 vCPUs (Intel Xeon).", "r²SCAN+rVV10 single point with band energies (12 atoms, 24 k-points, bands at 14 k-points): 6 s on 4 vCPUs (AMD EPYC).", "Together these used 4.1 vCPU-minutes."]}}